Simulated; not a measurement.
{"formula": "Sr3Ce2HfAs6", "space_group": "C2/m", "property": "spin–orbit splittings at the band edges", "method": {"name": "r²SCAN with spin–orbit coupling", "program": "dft", "known_error": "In our tests on 11 semiconductors with no atom heavier than tellurium, r²SCAN's split-off energies were typically 5% under the measured ones (in Carrier and Wei, arXiv:cond-mat/0403409), while its gaps are usually too narrow, and its spin splittings have had only one test against measurement (Sakano et al., arXiv:1205.3005)."}, "notes": ["The bands, and so the gap, were made self-consistent with spin–orbit coupling, with no atom moved.", "The crystal has an inversion, which with time reversal keeps every level twofold, so no band's spins are split.", "Coordinates of k are in the reciprocal axes of the conventional cell.", "The remaining notes are on the crystal's structure and ground state.", "r²SCAN leaves the 4f electron of trivalent Ce at the Fermi level, which can make an insulator a metal. A partly filled 4f shell has several states in r²SCAN, and a calculation can end in one that is up to 0.1 eV per atom above the lowest."], "caution": "The crystal's structure or ground state is in some doubt; see the notes after the results.", "structure": {"cell": {"a": 7.278, "b": 12.61, "c": 7.464, "beta": 109.02}, "sites": [["Sr", "2a", 0, 0, 0], ["Sr", "4g", 0, 0.331, 0], ["Ce", "4h", 0, 0.1663, 0.5], ["Hf", "2d", 0, 0.5, 0.5], ["As", "4i", 0.2535, 0, 0.7174], ["As", "8j", 0.2319, 0.3402, 0.7166]], "relaxed_in": "r²SCAN+rVV10", "starting_structure": "a calculated one from the Alexandria database"}, "values": {"r²SCAN_gap_without_the_coupling_eV": 0.59, "r²SCAN_gap_with_the_coupling_eV": 0.53, "valence_top_at": "Γ", "conduction_bottom_at": "near k = (0.67, 0, −0.33)", "valence_split_off_energy_eV": 0.08, "valence_spin_splitting_meV": 0, "valence_spin_splitting_coefficient_α_eV_Å": 0, "conduction_spin_splitting_meV": 0, "conduction_spin_splitting_coefficient_α_eV_Å": 0}, "ground_state": {"method": "r²SCAN+rVV10", "program": "dft", "energy_above_hull_meV_per_atom": 9, "magnetic_order": "none"}, "notes_on_the_results": {"notes": ["Without the coupling, the valence edge at Γ has three levels within 151 meV. With it, the second pair of levels there lies 37 meV lower than the first, and the third 189 meV lower. That fits one threefold level which the crystal field has split, with a split-off energy of 80 meV, though the levels' orbitals weren't examined.", "Without the coupling, the conduction edge isn't a threefold level that lies clear of the other bands, so it gets no split-off energy.", "The remaining notes are on the crystal's structure and ground state.", "At its size, the gap in r²SCAN+rVV10 is typically 20 to 40% too narrow, by our tests, and can be under half the real one.", "Its Ce comes out tetravalent, with no moment, which is doubtful in a compound without N, O, F or Cl: in our tests Ce was trivalent in all 30 such compounds that had a gap and a measured structure, though most of their formulas ask for that. So the real crystal, if it exists, may have moments on Ce, and then a narrower gap or none, whatever the method's usual error."]}, "run_times": {"this_property": ["r²SCAN single point, 2 runs (12 atoms): 17 s (30 k-points) and 36 s (5×5×5 k-mesh) on 4 vCPUs (Intel Xeon).", "r²SCAN single point with band energies (12 atoms, 80 k-points, bands at 130 k-points): 36 s on 16 vCPUs (Intel Xeon).", "r²SCAN single point with band energies, 2 runs (12 atoms, 80 k-points): 34 s (bands at 15 k-points) and 36 s (bands at 25 k-points) on 4 vCPUs (Intel Xeon).", "r²SCAN+SOC single point with band energies (12 atoms, 60 k-points, with a search for the band edges over many further k-points): 40 s on 16 vCPUs (Intel Xeon).", "Together these used 28 vCPU-minutes."]}}